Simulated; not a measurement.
{"formula": "InB5O8(OH)2", "space_group": "C2", "property": "relaxed structure and formation energy", "method": {"name": "r²SCAN", "program": "dft", "known_error": "On oxides and halides in our tests, it missed measured formation enthalpies by 0.07 eV per atom and volumes by 1% on average. Its competing phases and elements may have used any of our builds. Put on one zero, their energies agreed within 0.13 meV per atom in nine of ten, but about one magnetic run in fifty ended in another state."}, "notes": ["A learned potential took the relaxation's first steps, and DFT finished it. No distortion of lower symmetry was looked for, except any that an order of spins or orbitals brings, so the crystal may be unstable against one.", "The hull is built from a list of measured and predicted phases of these elements, in the same method. Most of those were relaxed by a learned potential and then loosely by DFT, which in a few left the potential's cell as it was.", "A label such as B1 counts that element's sites, in the structure's order.", "Our list of phases has no other structure of this formula, so none was compared.", "The gap in r²SCAN is typically 20 to 30% too narrow, by our tests."], "values": {"formation_energy_eV_per_atom": -2.244, "energy_above_hull_meV_per_atom": 0, "cohesive_energy_eV_per_atom": 5.93, "band_gap_eV": 5.39, "gap_is_direct": false, "least_direct_gap_eV": 5.48, "density_g_per_cm3": 3.83, "volume_Å3_per_atom": 7.96, "magnetic_order": "none", "dimensions_of_bonding": 3, "is_polar": true, "nearest_neighbours_Å": {"H–O": 1.06, "B–O": 1.44, "In–O": 2.15}, "neighbours": {"In": "6 O (2 at 2.15, 2 at 2.21 and 2 at 2.22 Å) [InO₆ octahedron, angles 85 to 101°; 4 more O at 2.95 to 2.97 Å]", "H": "2 O at 1.06 and 1.34 Å (157° apart)", "B1, B2 and B3": "4 O at 1.44 to 1.50 Å", "O1": "1 H at 1.34 Å and 2 B at 1.44 and 1.45 Å (B–O–B 126°)", "O2, O3 and O4": "2 B at 1.45 to 1.50 Å (117 to 126° apart) and 1 In at 2.15 to 2.22 Å", "O5": "1 H at 1.06 Å and 2 B at 1.49 Å (B–O–B 130°)"}, "lowest_mixture_of_other_formulas": [{"formula": "HBO2", "space_group": "P2_1/c", "share_of_atoms": 0.444, "formation_energy_eV_per_atom": -2.009, "structure_is_from": "the Materials Project"}, {"formula": "B2O3", "space_group": "P3_121", "share_of_atoms": 0.278, "formation_energy_eV_per_atom": -2.544, "structure_is_from": "the Materials Project"}, {"formula": "InBO3", "space_group": "R-3c", "share_of_atoms": 0.278, "formation_energy_eV_per_atom": -2.287, "structure_is_from": "the Materials Project"}], "energy_above_that_mixture_meV_per_atom": -9}, "structure": {"cell": {"a": 4.377, "b": 7.856, "c": 8.594, "beta": 104}, "sites": [["In", "2a", 0, 0.0009, 0], ["H", "4c", 0.2197, 0.4819, 0.4248], ["B", "2b", 0, 0.7451, 0.5], ["B", "4c", 0.0966, 0.6725, 0.2246], ["B", "4c", 0.1129, 0.343, 0.22], ["O", "4c", 0.1403, 0.646, 0.3953], ["O", "4c", 0.1831, 0.5116, 0.1558], ["O", "4c", 0.2289, 0.3207, 0.819], ["O", "4c", 0.2395, 0.7075, 0.8501], ["O", "4c", 0.2466, 0.8525, 0.6037]], "relaxed_in": "r²SCAN", "before_relaxation": {"source": "a calculated one from the Materials Cloud three-dimensional crystals database, as copied in the data set Massive Atomic Diversity", "space_group": "C2", "cell": {"a": 4.379, "b": 7.839, "c": 8.6, "beta": 104.26}, "sites": [["In", "2a", 0, 0, 0], ["H", "4c", 0.2146, 0.4988, 0.4223], ["B", "2b", 0, 0.7488, 0.5], ["B", "4c", 0.0978, 0.6726, 0.2225], ["B", "4c", 0.1167, 0.3426, 0.2222], ["O", "4c", 0.1431, 0.645, 0.3958], ["O", "4c", 0.184, 0.5116, 0.1555], ["O", "4c", 0.2275, 0.3206, 0.8185], ["O", "4c", 0.2381, 0.7073, 0.8507], ["O", "4c", 0.2438, 0.8536, 0.6037]]}}, "notes_on_the_results": {"notes": ["Through its 6 O, In shares corners with 12 B. Through its 4 O, B1 shares corners with 4 B (B–O–B 126 to 130°). Through their 4 O, B2 and B3 each share corners with 3 In and 4 B (B–O–B 117 to 130°).", "The formation energy is relative to tetragonal In, H₂ molecules, α-rhombohedral B and O₂ molecules.", "No moments survive from a start with parallel spins.", "The band gap is indirect, from a point near k = (0.06, 0.58, −0.26) to Γ. The least direct gap lies at Γ. Here k is in the reciprocal axes of the conventional cell."]}, "run_times": {"relaxation_and_ground_state": ["The learned potential PET-MAD, first guess at the structure, which DFT may not use (18 atoms): 14 s on 4 vCPUs (AMD EPYC).", "r²SCAN single point (18 atoms, 75 k-points, spin-polarised): 28 s on 4 vCPUs (AMD EPYC).", "r²SCAN single point (18 atoms, 300 k-points): 10 s on 16 vCPUs (AMD EPYC).", "r²SCAN relaxation (18 atoms, 75 k-points, 5 steps): 9 s on 16 vCPUs (AMD EPYC).", "r²SCAN single point with band energies (18 atoms, 75 k-points, bands at 115 k-points): 10 s on 16 vCPUs (AMD EPYC).", "r²SCAN single point with band energies, 2 runs (18 atoms, 75 k-points): 12 s (bands at 29 k-points) and 12 s (bands at 15 k-points) on 4 vCPUs (AMD EPYC).", "Together these used 12 vCPU-minutes."]}}